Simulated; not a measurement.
{"formula": "Sr2TbRuO6", "space_group": "P2_1/c", "property": "lattice thermal conductivity", "of": {"temperature_K": 600}, "method": {"name": "the phonons' Boltzmann equation with three-phonon, four-phonon and isotope scattering but none by spins, and wave-like tunnelling between branches, on forces from r²SCAN", "program": "Our DFT code, phono3py 4.13 and FourPhonon 1.3, with our own scripts for the force constants", "known_error": "In our test of r²SCAN near 300 K on 7 crystals with such strongly damped phonons, it was typically a factor of 1.4 from the measured value, and mostly too low. None of those was a metal or a magnet, or held hydrogen."}, "notes": ["The conductivity is a mean over directions, for the perfect lattice as it is at 0 K, whether or not that survives to this temperature.", "The force constants were fitted to the forces in 70 randomly displaced supercells, with Born charges found by perturbation theory in our DFT code with PBEsol+U, on the crystal as relaxed in that, with a U of 3.5 eV on Ru.", "The forces are those of the antiferromagnetic state that was calculated, at 0 K. Heat that the spins carry is left out, and so is their scattering of phonons. That scattering would lower the lattice's part, above all where the spins are disordered. In our test at 300 K, MnF₂, MnO and MnTe, and NiO and Fe₂O₃ with a U, came out at 0.7 to 1.4 times their measured conductivities, but Cr₂O₃ at 3.4 times.", "The strongest bonds set the cubic forces' share, which says little of a loosely held atom.", "The carriers' medians are weighted by the heat that each mode carries, and that of the free path needn't be the product of the other two. These medians follow whichever modes still carry the heat, so more scattering can raise them.", "Branches are counted from the lowest at each wavevector.", "The phonons' mesh has 405 wavevectors, and a listed mode's share of the heat is that of all its equivalent wavevectors together. The modes nearest Γ also stand for the longer waves that the mesh misses, so their shares, and those of the lowest frequencies, depend on the mesh. The four-phonon rates are sampled at random, so the lifetime and share of a mode that is scattered mostly that way can be far off.", "Tunnelling between branches is in the conductivity, and is left out of the shares of the heat and of the medians.", "The 4f levels of Tb, which scatter phonons and hold heat in a real crystal, are left out.", "An element's sites are numbered in the order in which the structure lists them.", "The heat capacity and the diffusivity too are the vibrations' alone.", "Wavevectors q are in the reciprocal axes of the conventional cell.", "Our tests of these vibrations against measurement had no crystal with a partly filled 4f shell in the core.", "The remaining notes are on the crystal's structure and ground state.", "Tb is calculated as trivalent, with its 4f electrons held in the core, so their moment and levels are left out. Its PAW file is pslibrary's, regenerated with an added f projector that was set by agreement with VASP.", "Tb's filled 4f level can really lie above the anions' bands, and narrow the gap greatly.", "r²SCAN can choose the wrong magnetic order, or give one to a crystal that really has none."], "caution": "Some of these results are doubtful; see the notes after them.", "values": {"conductivity_W_per_m_K": 1.8, "conductivity_by_axis_W_per_m_K": {"a": 1.7, "b": 1.7, "c": 1.7}, "principal_conductivities_W_per_m_K": [1.7, 1.7, 1.9], "isotopically_pure_conductivity_W_per_m_K": 1.8, "conductivity_in_100_nm_grains_W_per_m_K": 1.6, "conductivity_by_axis_within_one_100_nm_grain_W_per_m_K": {"a": 1.5, "b": 1.5, "c": 1.5}, "frequency_below_which_heat_is_carried_in_100_nm_grains_cm-1": {"50%": 62, "90%": 207}, "percent_of_heat_by_the_lowest_three_branches_in_100_nm_grains": 61, "lattice_thermal_diffusivity_mm2_per_s": 0.62, "isochoric_heat_capacity_MJ_per_m3_K": 2.84, "heat_carriers": {"median_free_path_nm": 11, "median_speed_km_per_s": 2.8, "median_lifetime_ps": 3.7, "percent_of_heat_capacity_that_carries_half_the_heat": 0.47}, "frequency_below_which_heat_is_carried_cm-1": {"50%": 60, "90%": 184}, "percent_of_heat_by_frequency_cm-1": {"0 to 50": 41, "50 to 100": 31, "100 to 150": 13, "150 to 200": 6, "200 to 250": 2, "250 to 300": 1, "300 to 350": 1, "over 350": 5}, "percent_of_heat_by_branch": {"1": 22, "2": 20, "3": 24, "4": 2, "5": 3, "6": 1, "7 to 60": 28}, "modes_that_carry_the_most_heat": [{"branch": 3, "at": "q = (0, 1/9, 0)", "equivalent_wavevectors": 2, "frequency_cm-1": 37, "speed_km_per_s": 5.7, "lifetime_ps": 11, "percent_of_heat": 3.5}, {"branch": 3, "at": "q = (0, 1/9, 1/5)", "equivalent_wavevectors": 4, "frequency_cm-1": 62, "speed_km_per_s": 5.7, "lifetime_ps": 5.1, "percent_of_heat": 3.1}, {"branch": 3, "at": "q = (1/9, 0, 0)", "equivalent_wavevectors": 2, "frequency_cm-1": 45, "speed_km_per_s": 5.5, "lifetime_ps": 8.7, "percent_of_heat": 3.1}, {"branch": 3, "at": "q = (0, 0, 1/5)", "equivalent_wavevectors": 2, "frequency_cm-1": 52, "speed_km_per_s": 6.1, "lifetime_ps": 6.9, "percent_of_heat": 3.1}, {"branch": 3, "at": "q = (1/9, 0, −1/5)", "equivalent_wavevectors": 2, "frequency_cm-1": 44, "speed_km_per_s": 5.7, "lifetime_ps": 8.2, "percent_of_heat": 3.0}, {"branch": 3, "at": "q = (1/9, 1/9, −1/5)", "equivalent_wavevectors": 4, "frequency_cm-1": 60, "speed_km_per_s": 5.7, "lifetime_ps": 4.4, "percent_of_heat": 2.8}, {"branch": 3, "at": "q = (1/9, 1/9, 0)", "equivalent_wavevectors": 4, "frequency_cm-1": 63, "speed_km_per_s": 5.7, "lifetime_ps": 3.7, "percent_of_heat": 2.3}, {"branch": 2, "at": "q = (0, 1/9, 0)", "equivalent_wavevectors": 2, "frequency_cm-1": 24, "speed_km_per_s": 3.7, "lifetime_ps": 16, "percent_of_heat": 2.2}], "heat_capacity_weighted_anharmonic_linewidth_percent_of_frequency": 6.5, "cubic_forces_at_classical_thermal_displacements_percent_of_harmonic": 21, "four_phonon_percent_of_heat_carrying_phonons_scattering": 17, "tunnelling_percent_of_conductivity": 31}, "structure": {"cell": {"a": 5.777, "b": 5.828, "c": 9.99, "beta": 124.94}, "sites": [["Sr", "4e", 0.259, 0.0357, 0.7507], ["Tb", "2a", 0, 0, 0], ["Ru", "2d", 0.5, 0, 0.5], ["O", "4e", 0.1931, 0.019, 0.2677], ["O", "4e", 0.2703, 0.698, 0.0386], ["O", "4e", 0.3459, 0.23, 0.0408]], "relaxed_in": "r²SCAN", "starting_structure": "a measured one from the Crystallography Open Database"}, "ground_state": {"method": "r²SCAN", "program": "our DFT code", "energy_above_hull_meV_per_atom": 0, "magnetic_order_without_4f_moments": "antiferromagnetic"}, "notes_on_the_results": {"notes": ["The direction of the lowest principal value lies 22° from a.", "The conductivity would be 15% higher without four-phonon scattering, and unchanged in the relaxation-time approximation.", "Our own correction for the longest sound waves, which phono3py's mesh samples poorly, gives 12% of the conductivity.", "The grains' walls are taken to scatter every phonon. The conductivity in grains includes 0.55 W/(m K) of tunnelling, which was calculated again with the walls' scattering added to the modes' widths. The values by axis within one grain include tunnelling.", "Tunnelling isn't calculated again for the mean values without four-phonon scattering and with one isotope of each element, but is held at 0.55 W/(m K).", "By the fitted force constants, the lowest optical mode at Γ is 82 cm⁻¹, with 43% of its kinetic energy on Sr, 36% on Tb and 11% on O; and the lowest mode of the waves that double the cell, at q = (1/2, 0, 0), is 55 cm⁻¹, with 45% of its kinetic energy on Sr, 31% on Tb and 25% on O (14% on O1). A mode can be low because its atoms are heavy, so these shares needn't show which atom is held most loosely.", "At 600 K its phonons are strongly damped. Heat then also shifts their frequencies, which is left out, and can change the value by a third or more.", "A separate calculation of its harmonic spectrum, by frozen waves, found no imaginary mode at its own wavevectors.", "The remaining notes are on the crystal's structure and ground state.", "Without a U, the gap in r²SCAN of a compound with moments on an open d shell can be several times too narrow.", "The ground state leaves out spin–orbit coupling, which is strong on Ru, and can change or remove the moments, and with them the order and any gap."]}, "run_times": {"this_property": ["Drawing of randomly displaced supercells: 2 s on 4 vCPUs (AMD EPYC).", "Our DFT code, r²SCAN single point, 74 runs (spin-polarised): from 16 s (60 atoms, 2×2×2 k-mesh) to 88 s (100 atoms, 12 k-points) on 16 vCPUs (AMD EPYC), summing to 46 min.", "Our DFT code, PBEsol+U single point (20 atoms, 36 k-points, spin-polarised): 30 s on 4 vCPUs (AMD EPYC).", "Our DFT code, PBEsol+U single point (20 atoms, 150 k-points, spin-polarised): 32 s on 16 vCPUs (AMD EPYC).", "Our DFT code, PBEsol+U relaxation (20 atoms, 36 k-points, spin-polarised, 6 steps): 48 s on 16 vCPUs (AMD EPYC).", "Our DFT code, PBEsol+U single point with band energies, 2 runs (20 atoms, 150 k-points, spin-polarised): 33 s (bands at 29 k-points) and 46 s (bands at 147 k-points) on 16 vCPUs (AMD EPYC).", "Our DFT code, PBEsol+U DFPT permittivity and Born charges with their ground state (20 atoms, 90 k-points, 360-point k-mesh for the field's response in a reduced basis, spin-polarised): 5.7 min on 32 vCPUs (AMD EPYC).", "phono3py and FourPhonon, phonon Boltzmann transport with three-phonon scattering and randomly sampled four-phonon processes, after a fit of force constants to given forces (20 atoms, 405 three-phonon q-points): 5.2 min on 16 vCPUs (AMD EPYC).", "Together these used 17 vCPU-hours."]}}